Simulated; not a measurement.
{"formula": "Ca2Pt2Ge3", "space_group": "Cmcm", "property": "relaxed structure and formation energy", "method": {"name": "r²SCAN", "program": "our DFT code", "known_error": "On alloys and other crystals with few anions or none in our tests, it missed measured formation enthalpies by 0.05 eV per atom and volumes by 1.5% on average. Its competing phases and elements may have used any of our builds. Put on one zero, their energies agreed within 0.13 meV per atom in nine of ten, but about one magnetic run in fifty ended in another state."}, "notes": ["A learned potential took the relaxation's first steps, and DFT finished it. No distortion of lower symmetry was looked for, except any that an order of spins or orbitals brings, so the crystal may be unstable against one.", "The values with spin–orbit coupling rest on a further run, with no atom moved. All the others leave it out. In our tests on six compounds, our DFT code and VASP differed by 0.01 eV per atom on average in the coupling's effect on the formation energy.", "The hull is built from a list of measured and predicted phases of these elements, in the same method. Most of those were relaxed by a learned potential and then loosely by DFT, which in a few left the potential's cell as it was.", "In our tests the cohesive energies of 22 transition metals missed by 0.4 eV per atom on average, and a compound carries its elements' errors in proportion.", "The states at the Fermi level are averaged over about 0.1 eV.", "A label such as Ca1 counts that element's sites, in the structure's order.", "The formation energy is relative to fcc Ca, fcc Pt and diamond Ge.", "Our list of phases has no other structure of this formula, so none was compared."], "structure": {"cell": {"a": 4.267, "b": 17.901, "c": 7.143}, "sites": [["Ca", "4c", 0, 0.0625, 0.25], ["Ca", "4c", 0, 0.8445, 0.25], ["Pt", "8f", 0, 0.3093, 0.5502], ["Ge", "4c", 0, 0.2305, 0.25], ["Ge", "8f", 0, 0.4392, 0.0748]], "relaxed_in": "r²SCAN", "before_relaxation": {"source": "a calculated one from the Alexandria database", "space_group": "Cmcm", "cell": {"a": 4.297, "b": 18.056, "c": 7.207}, "sites": [["Ca", "4c", 0, 0.062, 0.25], ["Ca", "4c", 0, 0.8444, 0.25], ["Pt", "8f", 0, 0.3091, 0.5508], ["Ge", "4c", 0, 0.23, 0.25], ["Ge", "8f", 0, 0.4389, 0.0748]]}}, "values": {"formation_energy_eV_per_atom": -0.797, "energy_above_hull_meV_per_atom": 72, "cohesive_energy_eV_per_atom": 4.68, "band_gap_eV": 0.0, "states_at_fermi_level_per_eV_per_atom": 0.27, "unenhanced_sommerfeld_coefficient_mJ_per_K2_per_mol_of_atoms": 0.64, "density_g_per_cm3": 8.38, "volume_Å3_per_atom": 19.49, "magnetic_order": "none", "formation_energy_with_spin_orbit_eV_per_atom": -0.781, "band_gap_with_spin_orbit_eV": 0.0, "states_at_fermi_level_with_spin_orbit_per_eV_per_atom": 0.27, "dimensions_of_bonding": 3, "is_polar": false, "nearest_neighbours_Å": {"Ge–Ge": 2.43, "Pt–Ge": 2.49, "Ca–Ge": 2.95}, "neighbours": {"Ca1": "9 Ge (1 at 3.01, 4 at 3.15 and 4 at 3.32 Å) and 4 Pt at 3.44 Å", "Ca2": "6 Ge (2 at 2.95 and 4 at 3.00 Å) and 6 Pt (4 at 3.09 and 2 at 3.10 Å)", "Pt": "4 Ge (1 at 2.49, 1 at 2.57 and 2 at 2.66 Å), 3 Pt (1 at 2.85 and 2 at 3.09 Å) and 5 Ca (2 at 3.09, 1 at 3.10 and 2 at 3.44 Å)", "Ge1": "6 Pt (2 at 2.57 and 4 at 2.66 Å) and 3 Ca (2 at 2.95 and 1 at 3.01 Å)", "Ge2": "2 Ge at 2.43 and 2.50 Å, 1 Pt at 2.49 Å and 6 Ca (2 at 3.00, 2 at 3.15 and 2 at 3.32 Å)"}, "shortest_distances_of_other_pairs_Å": {"Ca–Ca": 3.9}, "lowest_mixture_of_other_formulas": [{"formula": "CaPtGe2", "space_group": "Immm", "share_of_atoms": 0.571, "formation_energy_eV_per_atom": -0.787, "structure_is_from": "the Materials Project"}, {"formula": "CaPtGe", "space_group": "Pnma", "share_of_atoms": 0.429, "formation_energy_eV_per_atom": -0.979, "structure_is_from": "the Materials Project"}], "energy_above_that_mixture_meV_per_atom": 72}, "notes_on_the_results": {"notes": ["No moments survive from a start with parallel spins.", "Its electrons could fill whole bands, but these overlap the next by at least 1.29 eV."]}, "run_times": {"relaxation_and_ground_state": ["The learned potential PET-MAD, first guess at the structure, which DFT may not use (14 atoms): 14 s on 4 vCPUs (AMD EPYC).", "Our DFT code, r²SCAN single point, 3 runs (14 atoms): from 10 s (36 k-points, spin-polarised) to 43 s (120 k-points, spin-polarised, light settings) on 4 vCPUs (AMD EPYC), summing to 79 s.", "Our DFT code, r²SCAN single point (14 atoms, 360 k-points): 16 s on 16 vCPUs (Intel Xeon).", "Our DFT code, r²SCAN relaxation (14 atoms, 162 k-points, 5 steps): 12 s on 16 vCPUs (AMD EPYC).", "Our DFT code, r²SCAN single point with band energies (14 atoms, 162 k-points, bands at 166 k-points): 33 s on 16 vCPUs (Intel Xeon).", "Our DFT code, r²SCAN single point with density of states (14 atoms, 80 k-points, 640-point k-mesh for the density of states): 10 s on 16 vCPUs (AMD EPYC).", "Our DFT code, r²SCAN+SOC single point with density of states (14 atoms, 80 k-points, 640-point k-mesh for the density of states): 2.4 min on 16 vCPUs (AMD EPYC).", "Together these used 63 vCPU-minutes."]}}